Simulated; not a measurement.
{"material": "amorphous SiO₂/largely crystalline HfO₂ with an oxide layer of 75% Ca and 25% Zr", "family": "dipole layers between amorphous silica and largely crystalline hafnia", "design": {"dopant": "Ca", "codopant": "Zr", "share": 25}, "added_cations_1e14_per_cm2": {"Ca": 5.44, "Zr": 1.81}, "method": "Learned potentials made this structure. NEP89 quenched the two films, and PET-MAD relaxed them, and then, with every mass set to 25 u, melted the middle of the stack at 5000 K, held it at 3200 K for 4.5 ps, cooled it to 1400 K in 9 ps and then to 100 K, and relaxed it. r²SCAN at 500 eV (PAW, Γ point, dipole correction) then relaxed it for up to 12 steps, towards 0.12 eV/Å. Atoms tagged 0 stayed where the potentials put them, and those tagged 2 moved as one body. The undoped stacks' and crystalline oxides' values were calculated beforehand in the DFT code, with the same PAW files. A threshold shift is the vacuum step of a blank, which is the same stack with a layer of HfO₂, less this stack's.", "check_against_measurements": "This method missed its check: for six elements, differences between mean shifts were 0.32 V off, where 0.25 was allowed and predicting no change gives 0.44. That supports a large change's direction, and not its size. The other quantities are unchecked. No measured shift was compared for Ca. No measured shift was compared for Zr.", "limits": "There is no silicon channel, gate metal or fixed charge, and the layer was put at the interface by hand. The potentials have no explicit long-range electrostatics. PET-MAD's energies favour large dipoles more than r²SCAN's do, so it probably exaggerates differences between layers. The slab's free faces can set its gap. The melt's height is fixed by an assumed volume for each oxide, which the added thickness mostly repeats.", "note": "This is one small glass. Its step scatters from glass to glass by 0.6 to 1.2 V, depending on the layer, so only the mean of many is a prediction. A state's shares are as the DFT code divides it among the atoms, and another division would give other shares.", "zero_of_the_shifts": "The blank only adds HfO₂ to HfO₂, which should shift nothing, yet its vacuum step lies 0.26 ± 0.05 V from that of the stack with no layer, for an unknown cause. So the zero of these shifts is unsure by about that much, and those from the blank were mostly more negative than the measured ones.", "threshold_shift_of_all_cells_V": {"mean": -0.646, "standard_error": 0.07, "cells": 127, "mean_from_the_stack_with_no_layer": -0.382}, "r2SCAN": {"vacuum_step_hafnia_less_silica_eV": -1.066, "slab_gap_eV": 4.547, "highest_filled_state_shares": {"O": 0.95, "Si": 0.0, "Hf": 0.04, "Ca": 0.0, "Zr": 0.0}, "lowest_empty_state_shares": {"O": 0.39, "Si": 0.0, "Hf": 0.61, "Ca": 0.0, "Zr": 0.0}, "threshold_shift_V": -0.285, "largest_force_left_eV_per_angstrom": 0.255, "dopants": {"Ca": {"effective_coordination_number": 4.55, "oxygen_bond_angstrom": 2.328, "share_of_its_oxygens_on_Si": 0.32, "share_of_its_oxygens_on_Hf": 0.58}, "Zr": {"effective_coordination_number": 4.91, "oxygen_bond_angstrom": 2.063, "share_of_its_oxygens_on_Si": 0.36, "share_of_its_oxygens_on_Hf": 0.45}}, "Si_O_Si_bridges": 45, "oxygens_on_one_Si": 6, "O_O_bonds": 0}, "structure_from_the_learned_potentials": {"cell_angstrom": [10.5, 10.5, 29.0], "elements": "O O O O Si O O Si O Si O Si O O O O O Si Si O O Si Si Si O Si O O O Si O O O Si Si O O O Si O Si O O Si O Si O O Si O O O O O Si O O O O O O Si O Si Si O O O Si O O Si O O Hf O O O O O Hf O Hf Hf O O O Hf Hf O Hf Hf O O Hf Hf O O O O O O O O O Hf O O Hf Hf O O O O O O O Hf O O O Hf Hf Hf O Hf Hf O O O Hf O O O Hf O O O Hf O Hf O Hf O O Ca O Ca Ca Ca O Ca O O Zr Ca O Zr O O O O", "tags": "111010101100111010101010011111110101000001110000000000011001110011110001112212122212112122222111111122121221212212112121112111222212211221112122111111111111111111", "positions_angstrom": [[3.024, 5.79, 11.446], [7.72, 8.422, 9.813], [9.832, 2.594, 12.232], [5.884, 2.443, 5.757], [0.704, 1.737, 11.794], [0.564, 1.267, 5.672], [5.882, 0.447, 14.163], [8.22, 1.629, 8.557], [8.744, 6.102, 9.798], [4.648, 5.365, 11.36], [4.979, 0.571, 7.523], [3.121, 4.092, 7.94], [6.603, 9.667, 11.923], [0.567, 9.063, 10.147], [1.061, 8.161, 12.669], [8.508, 2.124, 5.518], [0.694, 0.203, 12.27], [9.2, 8.319, 6.135], [1.506, 8.078, 9.276], [8.0, 7.351, 5.529], [5.699, 1.256, 9.863], [5.835, 0.018, 8.776], [7.749, 8.578, 11.434], [1.862, 1.843, 9.035], [3.276, 1.653, 5.889], [4.462, 7.71, 9.335], [8.491, 2.08, 10.059], [3.138, 4.992, 9.232], [1.066, 4.225, 10.9], [1.949, 5.357, 10.279], [7.876, 4.271, 11.492], [1.093, 6.55, 9.628], [7.012, 6.582, 7.806], [8.581, 5.769, 11.419], [3.934, 6.487, 6.427], [3.028, 8.236, 9.921], [9.583, 1.3, 7.754], [5.411, 6.386, 5.733], [4.66, 1.943, 6.707], [0.157, 7.94, 5.485], [6.974, 6.236, 6.204], [2.27, 2.919, 17.825], [3.203, 1.913, 9.966], [8.344, 2.719, 11.522], [1.915, 0.639, 7.943], [9.534, 1.0, 6.151], [1.792, 3.168, 8.072], [2.84, 7.321, 5.568], [8.152, 7.243, 8.766], [7.395, 0.229, 8.369], [2.162, 9.77, 5.682], [4.149, 7.168, 7.869], [7.429, 4.682, 5.886], [3.195, 5.057, 6.652], [1.643, 8.293, 6.065], [4.751, 1.349, 12.11], [5.152, 6.581, 10.305], [9.048, 9.944, 5.883], [7.467, 2.858, 7.799], [7.67, 7.035, 11.987], [4.884, 3.77, 10.91], [6.209, 0.63, 12.632], [4.41, 3.12, 7.796], [1.981, 0.748, 6.298], [4.621, 2.166, 10.672], [0.737, 1.657, 10.165], [5.336, 9.073, 9.216], [1.78, 2.48, 12.772], [7.337, 3.072, 6.191], [9.196, 7.953, 7.738], [1.437, 8.235, 7.662], [0.283, 9.198, 11.773], [3.57, 6.466, 16.274], [0.412, 8.521, 19.886], [2.152, 0.458, 23.087], [0.4, 6.857, 23.511], [5.684, 3.274, 17.821], [2.155, 9.705, 21.503], [3.896, 3.256, 19.881], [5.653, 9.712, 21.499], [9.151, 0.46, 23.085], [5.652, 7.185, 21.7], [9.196, 10.041, 19.25], [5.652, 0.462, 23.083], [3.252, 0.317, 16.514], [9.002, 3.246, 17.806], [5.652, 1.935, 21.693], [7.4, 2.016, 18.195], [7.403, 8.299, 21.983], [7.403, 4.417, 23.456], [5.652, 5.712, 23.088], [0.404, 3.045, 21.985], [3.903, 4.416, 23.459], [0.375, 3.203, 19.857], [7.416, 7.533, 17.875], [2.206, 9.869, 19.445], [7.4, 8.623, 19.665], [2.388, 5.49, 13.931], [8.906, 6.115, 18.231], [0.4, 5.75, 19.822], [0.402, 4.415, 23.456], [9.153, 7.18, 21.69], [5.854, 0.732, 17.584], [7.405, 6.859, 23.51], [5.459, 8.613, 17.841], [7.403, 3.049, 21.982], [2.152, 7.178, 21.697], [0.567, 0.409, 18.983], [3.901, 8.297, 21.987], [9.306, 4.444, 19.379], [7.403, 9.667, 23.458], [0.401, 9.664, 23.453], [7.374, 3.561, 19.819], [2.152, 1.928, 21.695], [7.382, 0.714, 19.73], [2.215, 8.409, 17.931], [3.9, 6.858, 23.515], [5.45, 4.483, 19.398], [9.153, 1.931, 21.695], [3.941, 8.517, 19.879], [5.954, 6.123, 18.267], [2.06, 4.296, 19.33], [3.902, 3.048, 21.985], [4.033, 7.177, 18.13], [3.683, 5.678, 19.357], [4.006, 2.011, 17.364], [2.152, 5.708, 23.088], [5.652, 4.463, 21.501], [3.902, 1.608, 23.511], [3.904, 9.666, 23.46], [1.547, 5.744, 15.754], [7.401, 1.609, 23.508], [9.15, 9.708, 21.5], [1.476, 5.51, 17.715], [5.602, 10.03, 19.334], [9.153, 4.458, 21.499], [0.402, 1.606, 23.514], [0.577, 10.45, 15.63], [0.276, 7.14, 18.383], [9.149, 9.189, 11.986], [9.152, 5.711, 23.082], [8.755, 0.629, 17.563], [0.403, 8.294, 21.982], [2.154, 4.457, 21.504], [5.123, 5.646, 12.844], [4.592, 4.868, 14.843], [9.338, 8.576, 17.833], [5.525, 9.588, 15.788], [9.33, 9.014, 15.54], [3.448, 1.196, 14.098], [9.866, 5.629, 12.383], [0.243, 1.836, 17.172], [0.358, 4.33, 15.011], [0.633, 7.489, 15.987], [0.838, 4.408, 13.044], [3.111, 7.536, 12.928], [7.331, 1.771, 12.345], [2.064, 9.274, 15.915], [4.053, 2.81, 15.538], [3.396, 9.161, 14.466], [3.806, 0.549, 19.212], [7.341, 8.13, 16.023]]}, "structure_after_r2SCAN": {"cell_angstrom": [10.5, 10.5, 29.0], "elements": "O O O O Si O O Si O Si O Si O O O O O Si Si O O Si Si Si O Si O O O Si O O O Si Si O O O Si O Si O O Si O Si O O Si O O O O O Si O O O O O O Si O Si Si O O O Si O O Si O O Hf O O O O O Hf O Hf Hf O O O Hf Hf O Hf Hf O O Hf Hf O O O O O O O O O Hf O O Hf Hf O O O O O O O Hf O O O Hf Hf Hf O Hf Hf O O O Hf O O O Hf O O O Hf O Hf O Hf O O Ca O Ca Ca Ca O Ca O O Zr Ca O Zr O O O O", "tags": "111010101100111010101010011111110101000001110000000000011001110011110001112212122212112122222111111122121221212212112121112111222212211221112122111111111111111111", "positions_angstrom": [[2.928, 5.825, 11.437], [7.713, 8.429, 9.785], [9.711, 2.564, 12.179], [5.884, 2.443, 5.757], [0.566, 1.71, 11.694], [0.564, 1.267, 5.672], [6.213, 0.27, 14.2], [8.22, 1.629, 8.557], [8.702, 6.085, 9.778], [4.54, 5.365, 11.411], [4.979, 0.571, 7.523], [3.121, 4.092, 7.94], [6.554, 9.676, 11.836], [0.537, 9.024, 10.173], [0.98, 8.174, 12.757], [8.508, 2.124, 5.518], [0.635, 0.196, 12.224], [9.2, 8.319, 6.135], [1.49, 8.077, 9.273], [8.0, 7.351, 5.529], [5.648, 1.236, 9.895], [5.835, 0.018, 8.776], [7.693, 8.572, 11.4], [1.862, 1.843, 9.035], [3.276, 1.653, 5.889], [4.442, 7.706, 9.348], [8.433, 2.074, 10.058], [3.117, 4.97, 9.246], [0.967, 4.236, 10.823], [1.893, 5.358, 10.256], [7.757, 4.282, 11.465], [1.061, 6.549, 9.577], [7.012, 6.582, 7.806], [8.463, 5.778, 11.381], [3.934, 6.487, 6.427], [3.005, 8.252, 9.9], [9.583, 1.3, 7.754], [5.411, 6.386, 5.733], [4.66, 1.943, 6.707], [0.157, 7.94, 5.485], [6.974, 6.236, 6.204], [1.576, 3.151, 17.478], [3.154, 1.878, 10.032], [8.221, 2.737, 11.495], [1.915, 0.639, 7.943], [9.534, 1.0, 6.151], [1.792, 3.168, 8.072], [2.84, 7.321, 5.568], [8.152, 7.243, 8.766], [7.395, 0.229, 8.369], [2.162, 9.77, 5.682], [4.149, 7.168, 7.869], [7.429, 4.682, 5.886], [3.195, 5.057, 6.652], [1.643, 8.293, 6.065], [4.701, 1.255, 12.192], [5.09, 6.558, 10.335], [9.048, 9.944, 5.883], [7.467, 2.858, 7.799], [7.539, 7.033, 11.935], [4.79, 3.735, 11.01], [6.201, 0.582, 12.65], [4.41, 3.12, 7.796], [1.981, 0.748, 6.298], [4.579, 2.121, 10.748], [0.657, 1.646, 10.082], [5.329, 9.066, 9.205], [1.633, 2.488, 12.632], [7.337, 3.072, 6.191], [9.196, 7.953, 7.738], [1.437, 8.235, 7.662], [0.221, 9.163, 11.792], [3.04, 6.676, 15.918], [-0.287, 8.626, 19.556], [1.446, 0.553, 22.77], [-0.306, 6.952, 23.194], [4.998, 3.402, 17.481], [1.45, 9.8, 21.185], [3.209, 3.334, 19.531], [4.947, 9.807, 21.182], [8.446, 0.554, 22.768], [4.947, 7.28, 21.383], [8.503, 10.14, 18.953], [4.946, 0.557, 22.766], [2.267, 0.458, 16.461], [8.321, 3.322, 17.495], [4.946, 2.03, 21.376], [6.696, 2.123, 17.877], [6.698, 8.394, 21.666], [6.697, 4.511, 23.139], [4.946, 5.806, 22.771], [-0.302, 3.139, 21.668], [3.198, 4.51, 23.142], [-0.302, 3.319, 19.541], [6.729, 7.599, 17.59], [1.505, 10.002, 19.1], [6.699, 8.707, 19.386], [2.089, 5.405, 13.842], [8.224, 6.201, 17.904], [-0.298, 5.838, 19.438], [-0.303, 4.509, 23.139], [8.447, 7.275, 21.373], [5.12, 0.82, 17.327], [6.7, 6.954, 23.193], [4.755, 8.694, 17.597], [6.698, 3.144, 21.665], [1.447, 7.272, 21.38], [-0.16, 0.536, 18.692], [3.196, 8.392, 21.67], [8.614, 4.533, 19.058], [6.697, 9.761, 23.141], [-0.305, 9.759, 23.136], [6.678, 3.636, 19.501], [1.447, 2.022, 21.378], [6.711, 0.815, 19.41], [1.519, 8.554, 17.606], [3.195, 6.952, 23.198], [4.77, 4.583, 19.091], [8.448, 2.025, 21.378], [3.207, 8.622, 19.573], [5.254, 6.199, 17.949], [1.386, 4.45, 19.045], [3.196, 3.143, 21.667], [3.308, 7.277, 17.875], [3.059, 5.794, 19.159], [3.265, 2.074, 17.208], [1.446, 5.803, 22.771], [4.946, 4.558, 21.184], [3.196, 1.702, 23.194], [3.198, 9.761, 23.143], [1.057, 5.847, 15.543], [6.696, 1.704, 23.191], [8.444, 9.803, 21.183], [1.086, 5.818, 17.505], [4.916, 10.112, 19.066], [8.448, 4.552, 21.182], [-0.303, 1.7, 23.197], [-0.161, 10.547, 15.276], [-0.415, 7.281, 18.027], [9.089, 9.167, 11.964], [8.446, 5.805, 22.765], [8.025, 0.714, 17.198], [-0.302, 8.389, 21.665], [1.449, 4.551, 21.186], [4.922, 5.655, 12.928], [4.238, 4.773, 14.899], [8.621, 8.701, 17.529], [4.891, 9.708, 15.612], [8.235, 9.717, 15.383], [2.923, 1.18, 13.881], [9.752, 5.669, 12.316], [-0.371, 1.96, 16.833], [-0.02, 4.305, 14.872], [0.048, 7.532, 15.739], [0.621, 4.343, 12.949], [3.017, 7.444, 13.129], [7.216, 1.81, 12.327], [1.299, 9.354, 15.566], [3.541, 2.69, 15.326], [2.978, 9.377, 14.383], [3.136, 0.668, 19.014], [6.609, 8.213, 15.777]]}, "run_times": ["melt and quench of 2 cells with the learned potential PET-MAD, 64 runs (162 atoms): 1,955 to 5,903 s each on 4 vCPUs (AMD EPYC, Intel Xeon).", "r²SCAN relaxation, 127 runs (162 atoms): 81 to 926 s each on 16 vCPUs (AMD EPYC, Intel Xeon).", "HSE06 single point, 4 runs (162 atoms): 489 to 983 s each on 16 vCPUs (AMD EPYC, Intel Xeon)."]}